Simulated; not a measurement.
{"material": "amorphous C₇₄H₂₆ at 1.792 g/cm³", "nominal_atomic_percent": {"C": 74.0, "H": 26.0}, "how_its_cells_were_made": "Learned potentials (NEPs) cooled 6 melts of about 123 atoms (starting temperature 4000 K) at 140 to 560 K/ps, at the stated density. Of several coolings of each, the amorphous one of lowest energy was annealed by the learned potential PET-MAD. The amorphous ones were 6 from NEP89. VASP, in r²SCAN+rVV10 without spin, then relaxed each glass's atoms at 0 K. Springs hindered gas molecules from forming while it was hot. The density is an input. So fast a quench leaves far more dangling bonds than a real film has, and the composition may really crystallise or unmix.", "cell": "Number 4 of 6. One cell's values scatter about the glass's.", "atoms_in_the_cell": {"C": 91, "H": 32}, "structure": {"method": "A learned potential's quench, last relaxed in r²SCAN+rVV10 by our DFT code.", "cubic_cell_side_angstrom": 10.14, "positions_angstrom": {"C": [[6.41, 9.62, 2.92], [8.91, 4.45, 0.77], [7.71, 5.39, 0.66], [7.29, 6.67, 7.08], [4.06, 3.85, 0.66], [10.06, 2.57, 7.2], [0.69, 3.65, 2.13], [0.99, 1.77, 3.67], [9.91, 4.72, 1.66], [7.03, 1.48, 1.43], [6.05, 7.02, 7.95], [8.38, 7.82, 3.42], [1.85, 6.07, 8.59], [6.49, 9.31, 4.43], [2.32, 3.0, 6.39], [2.92, 2.84, 2.89], [7.28, 0.48, 2.41], [4.25, 8.67, 8.58], [2.15, 8.54, 9.95], [4.79, 2.81, 1.37], [0.86, 7.97, 9.81], [1.77, 9.64, 4.19], [7.24, 2.33, 8.66], [4.47, 4.34, 9.53], [1.39, 0.84, 6.54], [7.84, 3.16, 6.25], [5.4, 8.65, 5.11], [2.11, 3.66, 2.05], [2.4, 7.34, 5.07], [5.43, 4.49, 6.42], [9.86, 4.2, 5.29], [5.78, 6.24, 9.1], [9.74, 8.76, 0.08], [5.82, 3.67, 7.46], [0.72, 0.39, 3.97], [9.59, 1.84, 8.33], [3.01, 2.47, 5.21], [9.1, 1.88, 2.43], [3.19, 6.53, 9.0], [8.58, 6.18, 7.73], [1.56, 8.38, 4.82], [4.94, 7.55, 4.32], [4.35, 1.96, 5.07], [8.67, 3.05, 0.32], [2.23, 9.77, 0.51], [9.24, 8.44, 7.81], [2.88, 0.76, 0.1], [4.94, 1.93, 3.81], [10.04, 8.93, 6.62], [5.32, 3.53, 8.82], [5.93, 7.28, 3.34], [0.13, 8.19, 5.29], [9.33, 8.66, 4.15], [5.12, 8.04, 7.57], [5.14, 8.96, 6.47], [4.63, 1.37, 6.36], [9.27, 3.24, 6.28], [7.23, 3.7, 5.09], [6.1, 2.56, 9.52], [6.15, 6.39, 2.3], [3.27, 7.96, 9.26], [9.97, 6.09, 2.34], [4.38, 5.78, 9.2], [5.92, 2.2, 0.73], [9.9, 0.46, 8.29], [2.82, 4.36, 1.1], [6.93, 5.43, 9.67], [6.98, 2.86, 7.33], [8.23, 2.25, 1.38], [1.62, 4.88, 7.88], [4.29, 2.55, 2.71], [1.24, 2.17, 6.74], [7.0, 8.28, 3.47], [6.04, 4.36, 5.18], [0.7, 6.91, 8.89], [2.52, 4.21, 7.05], [0.21, 2.45, 2.7], [9.54, 7.02, 8.15], [4.22, 10.08, 8.29], [8.62, 0.66, 2.95], [0.38, 10.13, 7.01], [3.66, 6.87, 4.44], [3.62, 0.91, 9.06], [3.46, 5.66, 3.87], [4.79, 0.13, 6.95], [8.6, 6.71, 2.6], [8.51, 2.42, 9.15], [2.25, 2.33, 4.02], [7.47, 6.19, 1.85], [9.5, 9.42, 8.91], [9.49, 9.99, 3.76]], "H": [[2.64, 1.66, 0.64], [0.6, 4.52, 7.92], [1.92, 6.53, 5.61], [2.79, 9.97, 4.0], [9.58, 3.99, 4.27], [2.5, 5.18, 3.97], [8.71, 5.11, 7.82], [1.55, 9.89, 1.35], [7.18, 9.93, 4.99], [9.89, 9.45, 0.91], [5.37, 5.78, 1.85], [3.7, 1.93, 8.73], [0.43, 6.78, 1.72], [7.32, 4.76, 8.92], [0.8, 4.24, 5.33], [8.16, 8.58, 7.64], [4.24, 2.05, 7.1], [3.41, 4.75, 6.82], [5.66, 4.88, 4.32], [0.38, 6.01, 3.28], [8.93, 8.07, 0.33], [4.77, 5.33, 6.56], [9.47, 5.19, 5.52], [5.42, 9.52, 2.47], [10.08, 7.13, 5.47], [6.96, 5.88, 6.41], [2.31, 0.44, 6.16], [7.75, 3.71, 4.15], [2.33, 5.12, 0.51], [7.48, 7.51, 6.4], [4.19, 5.14, 3.28], [5.95, 1.57, 3.73]]}}, "density": {"method": "It's an input.", "g_per_cm3": 1.79}, "pressure": {"method": "The static pressure at that density, in r²SCAN+rVV10 by our DFT code.", "known_error": "It was within 1.5 GPa of VASP's in 19 films. It depends on the quench, and isn't a prediction of a deposited film's stress.", "gpa": 1.4}, "thermal_conductivity": {"method": "Calculated by the harmonic theory of Allen and Feldman, in r²SCAN+rVV10 without spin, by our plane-wave PAW DFT code. That relaxed the cell's atoms again at its volume, to 0.003 eV/Å, and found its force constants by perturbation theory, at 500 eV and the k-point (¼, ¼, ¼). They were interpolated to 4×4×4 wavevectors. The long-ranged forces of the Born charges are left out in this cell, where the filled and empty levels at that k-point, which may be a defect's, lie within 0.5 eV, and the levels there are smeared by 0.05 eV. A mode's diffusivity sums its couplings to the others by the heat flux, and we gave that sum's delta function a Gaussian's standard deviation of 2.5 meV, which is four spacings of the lower half of the modes. The modes have Bose–Einstein statistics, and the structure is frozen at every temperature. Anharmonicity, the long free paths of sound waves, any electrons' heat and a film's interfaces are left out.", "known_error": "It failed its check, and can read far too low. For 17 films of silicon nitride, silicon and carbon at room temperature, it gave a median 0.7 of the measured value, and 0.4 to 1.0 for eight in ten. It told them apart no better than one constant does. Hydrogenated silicon came out at a third of the measured value, and a bulk diamond-like carbon at under a tenth. Three carbon films read 0.8 to 1.5 at room temperature, and 0.4 to 0.9 at 100 K.", "at_300_k_w_per_m_k": 0.999, "along_x_y_and_z_at_300_k_w_per_m_k": [1.22, 0.984, 0.795], "by_temperature_w_per_m_k": {"100 K": 0.323, "150 K": 0.52, "200 K": 0.702, "250 K": 0.863, "300 K": 0.999, "400 K": 1.21, "500 K": 1.35, "600 K": 1.45}}, "run_times": ["r²SCAN+rVV10 relaxation, perturbation theory and Allen–Feldman sums in our DFT code (123 atoms): 567 s on 16 vCPUs (AMD EPYC)."]}